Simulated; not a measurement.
{"formula": "C15H10F2O", "space_group": "P-1", "property": "orbital make-up of the electronic states", "method": {"name": "r²SCAN+rVV10, with Löwdin's projections of the states", "program": "our DFT code", "known_error": "In our tests on 61 crystals, our DFT code and VASP agreed within 0.05 eV on a centre and 1 point on a share nine times in ten, but another choice of orbitals often changes a share by 10 to 60% of itself, and typically moves a centre by 0.1 eV, or by 0.3 for an early metal's d and 0.7 for a metal's p."}, "notes": ["Our DFT code projects the states on free atoms' orbitals, made orthogonal by Löwdin's method, and our own script averages over energy, so counts and shares are approximate.", "A shell's centre is the mean energy of the middle 80% of its filled states, over all its element's atoms, and its marks are the means around their 10% and 90% points. Its count includes its share of the bonds, so a formally empty shell has one too.", "What a shell has below the lowest energy that is counted, as in the 2s bands of N, O and F, is left out, so its count can be short.", "Energies are from the valence-band top, and states are counted down to −12 eV. A shell may have gaps between its marks, so its centre is a mean and needn't be a level. Weight in a distant band can pull a mark far out, and the centre too.", "The shares of the highest filled and the lowest empty state are means over any states that are degenerate with them. Those within 0.3 eV can differ, since a flatter band nearby can outweigh that state.", "The rest of the states lies in shells that aren't named, such as most elements' outer s, or in no orbital, as between the atoms.", "The remaining notes are on the crystal's structure and ground state.", "In a crystal of molecules, the gap in r²SCAN+rVV10 was typically 35 to 45% narrower than by G₀W₀ in our tests."], "values": {"filled_shells": {"C 2p": {"electrons_per_atom": 2.8, "centre_eV": -4.88, "lower_mark_eV": -9.6, "upper_mark_eV": -0.9}, "H 1s": {"electrons_per_atom": 0.7, "centre_eV": -5.86, "lower_mark_eV": -9.7, "upper_mark_eV": -3.2}, "O 2p": {"electrons_per_atom": 4.6, "centre_eV": -3.0, "lower_mark_eV": -6.4, "upper_mark_eV": -0.5}, "F 2p": {"electrons_per_atom": 5.3, "centre_eV": -6.07, "lower_mark_eV": -9.5, "upper_mark_eV": -3.3}}, "shares_within_0.3_eV_of_the_valence_band_top_percent": {"C 2p": 90, "O 2p": 7, "F 2p": 2, "the rest": 1}, "shares_within_0.3_eV_of_the_conduction_band_bottom_percent": {"C 2p": 81, "O 2p": 15, "the rest": 3}, "shares_of_the_highest_filled_state_percent": {"C 2p": 93, "O 2p": 6, "F 2p": 1, "the rest": 1}, "shares_of_the_lowest_empty_state_percent": {"C 2p": 81, "O 2p": 15, "the rest": 3}}, "structure": {"cell": {"a": 5.989, "b": 7.012, "c": 13.17, "alpha": 95.93, "beta": 93.88, "gamma": 99.87}, "sites": [["C", "2i", 0.0132, 0.3168, 0.3014], ["C", "2i", 0.0401, 0.7341, 0.6017], ["C", "2i", 0.0532, 0.1871, 0.8981], ["C", "2i", 0.0736, 0.2135, 0.7959], ["C", "2i", 0.1232, 0.2575, 0.5765], ["C", "2i", 0.1407, 0.3065, 0.4809], ["C", "2i", 0.1551, 0.7231, 0.7786], ["C", "2i", 0.2452, 0.2218, 0.9673], ["C", "2i", 0.2629, 0.8223, 0.588], ["C", "2i", 0.2872, 0.2757, 0.7618], ["C", "2i", 0.3205, 0.307, 0.6531], ["C", "2i", 0.3758, 0.8113, 0.7683], ["C", "2i", 0.4218, 0.8593, 0.6714], ["C", "2i", 0.459, 0.2838, 0.9343], ["C", "2i", 0.4793, 0.3113, 0.8324], ["H", "2i", 0.0362, 0.8178, 0.4015], ["H", "2i", 0.0784, 0.8129, 0.2564], ["H", "2i", 0.1133, 0.8587, 0.0757], ["H", "2i", 0.1835, 0.3891, 0.2906], ["H", "2i", 0.2265, 0.2047, 0.0473], ["H", "2i", 0.3033, 0.3849, 0.4628], ["H", "2i", 0.3135, 0.8604, 0.5143], ["H", "2i", 0.3558, 0.6392, 0.1943], ["H", "2i", 0.3915, 0.6857, 0.0115], ["H", "2i", 0.5042, 0.8448, 0.8324], ["O", "2i", 0.4883, 0.6277, 0.3707], ["F", "2i", 0.1025, 0.6746, 0.8717], ["F", "2i", 0.3661, 0.0496, 0.3408]], "relaxed_in": "r²SCAN+rVV10", "starting_structure": "a measured one from the Crystallography Open Database"}, "ground_state": {"method": "r²SCAN+rVV10", "program": "our DFT code", "energy_above_hull_meV_per_atom": 247, "magnetic_order": "none"}, "notes_on_the_results": {"notes": ["The remaining notes are on the crystal's structure and ground state.", "Its volume ends 11% smaller and its cell's b ends 7% shorter than in the measured structure from which it began. The calculation leaves out thermal and zero-point expansion."]}, "run_times": {"this_property": ["Our DFT code, r²SCAN+rVV10 single point with density of states (56 atoms, 60 k-points, 400-point k-mesh for the density of states): 2.1 min on 16 vCPUs (AMD EPYC)."]}}